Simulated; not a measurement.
{"material": "GaN with Li on 12.5% of the cation sites and Ti on 25% of the cation sites, stress-free", "series": ["GaN with n Li on cation sites and 2n Ti on cation sites, in a cell of 48 formula units, stress-free: the number n changes", "GaN with 6 Li on cation sites and 12 X on cation sites, in a cell of 48 formula units, stress-free: the element X changes"], "method": "Plane-wave PAW DFT in our DFT code, with static nuclei, in a neutral periodic cell of 48 formula units, Ga30Ti12Li6N48. Structures were searched with the learned potential PET-MAD, which also proposed the steps, and relaxed on r²SCAN+rVV10's forces at the k-point (¼, ¼, ¼). Values in r²SCAN, PBEsol and LDA are each relaxed again in that functional, on its own lattice, and HSE06's are single points on the r²SCAN+rVV10 structures. Energies, gaps and charges are taken on four k-points that include Γ, after a search for lower electronic states, which also tries spin in the main method, and in the others if the gap is narrow. A gap is between the last filled and the first empty level there, a defect's included. The smooth cutoff is centred at 570 eV, or 510 eV in HSE06. The cell's size and c/a are free, and it keeps its hexagonal shape. The cations are in one fixed quasi-random arrangement. Coordinations are Hoppe's effective ones, with their weighted bond lengths. The dopants' and vacancies' sites aren't searched again in the reversed state, so it can differ in energy. Uniform reversal is a climbing elastic band on which the columns of atoms along c are held in step. The atoms are otherwise free. A barrier is its top over the starting state. That top wasn't tested for a second unstable direction, so a lower way may lie beside it. The polarisation is half the charge that a reversal moves along c, by Berry phases. Those phases, and the images' and the reversed state's energies, are at (¼, ¼, ¼). The steepest slope is the field along c at which the band's own path would run downhill throughout. Nothing is relaxed in a field, so it only estimates the intrinsic coercive field. Real films switch by nuclei and moving walls, at lower fields. The free path holds no atoms, and its barrier depends on the cell's size. It was searched with PET-MAD, on which its way between the saddles rests. The other methods have only the saddle that is highest in the main one.", "known_errors": ["The checks against measurements give mean differences, for r²SCAN+rVV10 unless another method is named. Our marks were set beforehand. A value's is in brackets, and changes between compositions or stresses have to be within 50% of their size, with 80% going the right way.", "The polarisation, against the remanent one of AlScN, AlBN, AlYN, AlGdN, GaScN and ZnMgO films: 7% off on 15 values (mark 10%); the changes are 37% off; 6 of 6 go the right way. This met our marks.", "The steepest slope of a uniform reversal's energy against its polarisation, in stress-free cells, against alloy films' coercive fields: 4.0 times as large on 9 values (mark 50%). This missed our marks. In clamped AlScN it's 6 times. Films switch by nuclei and moving walls.", "That slope's relative changes, against those of coercive fields: the changes are 39% off; 12 of 14 go the right way. This met our marks.", "Barriers have no measured values. Other dopants weren't checked, nor the effects of vacancies.", "VASP's r²SCAN+rVV10 differs by 1% on 6 barriers (of 228 meV per formula unit on average).", "In undoped crystals, on 24 barriers (of 409 meV per formula unit on average), the differences from the RPA are 3% for r²SCAN+rVV10, 4% for r²SCAN, 8% for PBEsol, 4% for LDA and 2% for HSE06.", "The free path is searched twice, the second time harder, and the lower sound one is kept. ", "Our DFT code warns that the Berry phases' mesh is coarse, but 2×2×4 k-points changed 7 polarisations by 0.2% at most.", "Another quasi-random arrangement of the dopants changed 12 uniform barriers by 4% on average, and 19 meV per formula unit at most."], "starting_state": {"r²SCAN+rVV10": {"a_A": 3.23, "c_A": 5.092, "c_over_a": 1.576, "mean_u": 0.3864, "least_and_most_buckling_of_a_column_A": [0.39, 0.67], "volume_per_cation_site_A3": 23.01, "by_element": {"Ga": {"coordination": 3.9, "bond_A": 1.944, "bader_charge_e": 1.66}, "Li": {"coordination": 3.8, "bond_A": 2.052, "bader_charge_e": 0.88}, "Ti": {"coordination": 3.9, "bond_A": 1.923, "bader_charge_e": 2.04}, "N": {"coordination": 3.9, "bond_A": 1.948, "bader_charge_e": -1.66}}}, "gap_eV": {"r²SCAN+rVV10": 1.5, "HSE06": 2.32}}, "uniform_reversal": {"by the layered hexagonal structure": {"motion": "Each buckled layer flattens, and buckles the other way.", "barrier_meV_per_formula_unit": {"r²SCAN+rVV10": 171.0, "r²SCAN": 181.8, "PBEsol": 154.9, "LDA": 152.5, "HSE06": 180.5}, "polarisation_uC_per_cm2": {"r²SCAN+rVV10": 122.4, "r²SCAN": 122.2, "PBEsol": 122.0, "LDA": 124.1}, "steepest_slope_as_a_field_there_and_back_MV_per_cm": {"r²SCAN+rVV10": [15.7, 18.1], "r²SCAN": [17.0, 19.4], "PBEsol": [14.1, 16.2], "LDA": [13.8, 15.7]}, "reversed_state's_energy_meV_per_formula_unit": {"r²SCAN+rVV10": -5.1, "r²SCAN": -5.5, "PBEsol": -4.4, "LDA": -4.0}, "r²SCAN+rVV10": {"anions'_mean_travel_against_the_cations_A": 1.159, "effective_charge_of_an_anion_over_that_travel_e": -3.03, "images": {"charge_switched_uC_per_cm2": [0.0, 6.5, 16.4, 31.4, 54.3, 85.9, 122.7, 164.5, 196.7, 217.6, 230.7, 239.3, 244.9], "energy_meV_per_formula_unit": [0.0, 7.5, 28.6, 62.0, 106.1, 150.7, 170.7, 146.5, 100.8, 58.3, 25.3, 3.3, -5.1], "largest_force_left_eV_per_A": 0.07}}, "top": {"r²SCAN+rVV10": {"a_A": 3.367, "c_A": 4.481, "c_over_a": 1.331, "mean_u": 0.4996, "least_and_most_buckling_of_a_column_A": [-0.02, 0.05], "volume_per_cation_site_A3": 22.0, "by_element": {"Ga": {"coordination": 4.0, "bond_A": 1.968, "bader_charge_e": 1.7}, "Li": {"coordination": 4.4, "bond_A": 2.1, "bader_charge_e": 0.88}, "Ti": {"coordination": 4.3, "bond_A": 1.97, "bader_charge_e": 2.06}, "N": {"coordination": 4.1, "bond_A": 1.981, "bader_charge_e": -1.69}}}, "gap_eV": {"r²SCAN+rVV10": 1.51, "HSE06": 2.29}}}}, "lowest_free_path_found": {"search": "PET-MAD relaxed 10 paths, towards 1 reversed state. The one that was kept, by its r²SCAN+rVV10 top, began as the route by the layered hexagonal structure, taken by single columns. It has 17 high summits in PET-MAD, of which r²SCAN+rVV10 refined 1.", "barrier_meV_per_formula_unit": {"r²SCAN+rVV10": 65.1, "r²SCAN": 59.9, "PBEsol": 58.8, "LDA": 63.7, "HSE06": 55.0}, "r²SCAN+rVV10": {"barrier_eV_per_cell": 3.12, "barrier_over_the_lowest_uniform_one": 0.38, "columns_at_the_top": {"under a fifth of the way": 12, "on their way": 1, "over four fifths of the way": 11}}, "top": {"r²SCAN+rVV10": {"a_A": 3.242, "c_A": 5.166, "c_over_a": 1.593, "mean_u": 0.4948, "least_and_most_buckling_of_a_column_A": [-0.74, 0.68], "volume_per_cation_site_A3": 23.51, "by_element": {"Ga": {"coordination": 3.9, "bond_A": 1.939, "bader_charge_e": 1.67}, "Li": {"coordination": 3.7, "bond_A": 2.045, "bader_charge_e": 0.88}, "Ti": {"coordination": 3.9, "bond_A": 1.92, "bader_charge_e": 2.03}, "N": {"coordination": 3.8, "bond_A": 1.944, "bader_charge_e": -1.66}}}, "gap_eV": {"r²SCAN+rVV10": 1.67, "HSE06": 2.57}}}, "changes": {"from": "GaN, stress-free", "the barrier to uniform reversal by the layered hexagonal structure, in meV per formula unit": {"r²SCAN+rVV10": -319.2, "r²SCAN": -313.6, "PBEsol": -313.2, "LDA": -334.5, "HSE06": -309.2, "methods_agree_on_the_sign": "yes"}, "the barrier on the lowest free path found, in meV per formula unit": {"r²SCAN+rVV10": -61.1, "r²SCAN": -60.1, "PBEsol": -59.7, "LDA": -62.9, "HSE06": -61.4, "methods_agree_on_the_sign": "yes"}, "the polarisation that reverses by the layered hexagonal structure, in μC/cm²": {"r²SCAN+rVV10": -11.8, "r²SCAN": -11.3, "PBEsol": -11.7, "LDA": -12.5, "methods_agree_on_the_sign": "yes"}}, "r²SCAN+rVV10_structure_at_the_top_by_the_layered_hexagonal_structure": {"cell_A": [[10.101, 0.0, 0.0], [0.0, 11.664, 0.0], [0.0, 0.0, 8.962]], "fractional_positions": {"Ga": "0.0052 0.0057 0.9902; 0.1660 0.2504 0.9558; 0.9989 0.0077 0.4538; 0.1630 0.2502 0.4860; 0.9968 0.1670 0.7238; 0.1603 0.4192 0.7169; 0.0098 0.6744 0.2428; 0.1689 0.9114 0.2369; 0.9921 0.5014 0.4673; 0.0010 0.6734 0.6988; 0.1585 0.9113 0.7057; 0.3315 0.1635 0.2240; 0.4970 0.4054 0.2261; 0.4993 0.2465 0.4856; 0.3336 0.5050 0.9715; 0.4987 0.7448 0.9939; 0.4975 0.9204 0.2270; 0.5045 0.9100 0.7172; 0.8384 0.2480 0.9808; 0.6635 0.1645 0.2262; 0.6697 0.9994 0.4735; 0.8359 0.2490 0.4636; 0.6737 0.1667 0.7195; 0.8309 0.4183 0.7232; 0.6622 0.5040 0.9847; 0.8379 0.9160 0.2258; 0.6675 0.5023 0.4586; 0.8271 0.7469 0.4545; 0.6675 0.6731 0.7205; 0.8405 0.9144 0.7177", "Li": "0.0042 0.1681 0.2197; 0.1746 0.7475 0.4790; 0.3288 0.1719 0.7184; 0.3297 0.6669 0.2241; 0.3352 0.6714 0.7168; 0.6652 0.6663 0.2240", "Ti": "0.1700 0.4094 0.2235; 0.9993 0.5040 0.9749; 0.1750 0.7480 0.9700; 0.3315 0.9999 0.9511; 0.4978 0.2477 0.9585; 0.3323 0.0055 0.4916; 0.5024 0.4191 0.7185; 0.3333 0.5035 0.4713; 0.4996 0.7460 0.4493; 0.6688 0.9973 0.9708; 0.8263 0.4130 0.2189; 0.8318 0.7466 0.9892", "N": "0.0029 0.9950 0.2184; 0.1766 0.2532 0.2194; 0.9971 0.1695 0.4832; 0.1571 0.4208 0.4618; 0.9992 0.0003 0.7269; 0.1575 0.2580 0.7219; 0.0013 0.1690 0.9609; 0.1677 0.4211 0.9789; 0.9960 0.5020 0.2109; 0.1633 0.7540 0.1966; 0.9904 0.6632 0.4685; 0.1676 0.9300 0.4729; 0.9957 0.5035 0.7301; 0.1574 0.7528 0.7413; 0.9982 0.6634 0.9722; 0.1728 0.9214 0.9700; 0.3328 0.0004 0.2203; 0.4989 0.2432 0.2130; 0.3328 0.1699 0.4719; 0.5061 0.4131 0.4819; 0.3348 0.9938 0.7213; 0.5108 0.2540 0.7331; 0.3341 0.1664 0.9704; 0.4963 0.4154 0.9631; 0.3352 0.4832 0.2341; 0.5015 0.7599 0.2315; 0.3456 0.6569 0.4681; 0.5014 0.9231 0.4731; 0.3326 0.4866 0.7085; 0.5076 0.7526 0.7154; 0.3361 0.6642 0.9729; 0.5015 0.9170 0.9719; 0.6682 0.0002 0.2146; 0.8223 0.2520 0.2177; 0.6669 0.1658 0.4735; 0.8308 0.4154 0.4622; 0.6712 0.0007 0.7295; 0.8305 0.2550 0.7271; 0.6666 0.1645 0.9722; 0.8316 0.4186 0.9802; 0.6594 0.4863 0.2181; 0.8400 0.7510 0.2117; 0.6662 0.6632 0.4730; 0.8329 0.9156 0.4686; 0.6685 0.5038 0.7255; 0.8356 0.7513 0.7304; 0.6673 0.6666 0.9703; 0.8335 0.9171 0.9737"}}, "run_times": ["one route's r²SCAN+rVV10 relaxations and elastic bands in our DFT code, with starts and steps from PET-MAD (96 atoms): 914 s on 8 vCPUs (AMD EPYC 9755).", "a search for paths with PET-MAD, and its r²SCAN+rVV10 saddles in our DFT code, 2 runs (96 atoms): 3,119 to 6,656 s each on 16 vCPUs (AMD EPYC 9755).", "r²SCAN+rVV10 single points in our DFT code, with a search for lower electronic states and Bader charges (96 atoms): 1,188 s on 8 vCPUs (AMD EPYC 9755).", "the phases, bands and saddle relaxed again in r²SCAN, in our DFT code, with steps from PET-MAD (96 atoms): 686 s on 8 vCPUs (AMD EPYC 9755).", "r²SCAN single points in our DFT code, with a search for lower electronic states (96 atoms): 572 s on 8 vCPUs (AMD EPYC 9755).", "the phases, bands and saddle relaxed again in PBEsol, in our DFT code, with steps from PET-MAD (96 atoms): 608 s on 8 vCPUs (AMD EPYC 9755).", "PBEsol single points in our DFT code, with a search for lower electronic states (96 atoms): 217 s on 8 vCPUs (AMD EPYC 9755).", "the phases, bands and saddle relaxed again in LDA, in our DFT code, with steps from PET-MAD (96 atoms): 455 s on 8 vCPUs (AMD EPYC 9755).", "LDA single points in our DFT code, with a search for lower electronic states (96 atoms): 433 s on 8 vCPUs (AMD EPYC 9755).", "HSE06 single points in our DFT code, with a search for lower electronic states (96 atoms): 82 s on one H100.", "r²SCAN+rVV10 single points in our DFT code, with a search for lower electronic states and Berry phases (96 atoms): 777 s on 8 vCPUs (AMD EPYC 9755).", "r²SCAN single points in our DFT code, with a search for lower electronic states and Berry phases (96 atoms): 773 s on 8 vCPUs (AMD EPYC 9755).", "PBEsol single points in our DFT code, with a search for lower electronic states and Berry phases (96 atoms): 198 s on 8 vCPUs (AMD EPYC 9755).", "LDA single points in our DFT code, with a search for lower electronic states and Berry phases (96 atoms): 155 s on 8 vCPUs (AMD EPYC 9755)."]}